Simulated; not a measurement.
{"material": "amorphous SiO₂/largely crystalline HfO₂ with an oxide layer of 50% Ce and 50% Y", "family": "dipole layers between amorphous silica and largely crystalline hafnia", "design": {"dopant": "Y", "codopant": "Ce", "share": 50}, "added_cations_1e14_per_cm2": {"Ce": 3.63, "Y": 3.63}, "method": "Learned potentials made this structure. NEP89 quenched the two films, and PET-MAD relaxed them, and then, with every mass set to 25 u, melted the middle of the stack at 5000 K, held it at 3200 K for 4.5 ps, cooled it to 1400 K in 9 ps and then to 100 K, and relaxed it. r²SCAN at 500 eV (PAW, Γ point, dipole correction) then relaxed it for up to 12 steps, towards 0.12 eV/Å. Atoms tagged 0 stayed where the potentials put them, and those tagged 2 moved as one body. The undoped stacks' and crystalline oxides' values were calculated beforehand in the DFT code, with the same PAW files. A threshold shift is the vacuum step of a blank, which is the same stack with a layer of HfO₂, less this stack's.", "check_against_measurements": "This method missed its check: for six elements, differences between mean shifts were 0.32 V off, where 0.25 was allowed and predicting no change gives 0.44. That supports a large change's direction, and not its size. The other quantities are unchecked. No measured shift was compared for Ce. Measured with Y alone, in other stacks: −0.14 V for 0.1 nm of its oxide, and −0.22 V for 0.7 nm (Zheng et al., IEEE Transactions on Electron Devices, 2022).", "limits": "There is no silicon channel, gate metal or fixed charge, and the layer was put at the interface by hand. The potentials have no explicit long-range electrostatics. PET-MAD's energies favour large dipoles more than r²SCAN's do, so it probably exaggerates differences between layers. The slab's free faces can set its gap. The melt's height is fixed by an assumed volume for each oxide, which the added thickness mostly repeats.", "note": "This is one small glass. Its step scatters from glass to glass by 0.6 to 1.2 V, depending on the layer, so only the mean of many is a prediction. A state's shares are as the DFT code divides it among the atoms, and another division would give other shares.", "zero_of_the_shifts": "The blank only adds HfO₂ to HfO₂, which should shift nothing, yet its vacuum step lies 0.26 ± 0.05 V from that of the stack with no layer, for an unknown cause. So the zero of these shifts is unsure by about that much, and those from the blank were mostly more negative than the measured ones.", "threshold_shift_of_all_cells_V": {"mean": -0.413, "standard_error": 0.062, "cells": 125, "mean_from_the_stack_with_no_layer": -0.145}, "r2SCAN": {"vacuum_step_hafnia_less_silica_eV": -2.122, "slab_gap_eV": 1.44, "highest_filled_state_shares": {"Si": 0.02, "O": 0.74, "Hf": 0.0, "Y": 0.0, "Ce": 0.24}, "lowest_empty_state_shares": {"Si": 0.0, "O": 0.04, "Hf": 0.0, "Y": 0.0, "Ce": 0.95}, "threshold_shift_V": 0.578, "largest_force_left_eV_per_angstrom": 0.115, "dopants": {"Ce": {"effective_coordination_number": 3.61, "oxygen_bond_angstrom": 2.11, "share_of_its_oxygens_on_Si": 0.25, "share_of_its_oxygens_on_Hf": 0.69}, "Y": {"effective_coordination_number": 5.8, "oxygen_bond_angstrom": 2.27, "share_of_its_oxygens_on_Si": 0.26, "share_of_its_oxygens_on_Hf": 0.83}}, "Si_O_Si_bridges": 42, "oxygens_on_one_Si": 12, "O_O_bonds": 0}, "structure_from_the_learned_potentials": {"cell_angstrom": [10.5, 10.5, 29.0], "elements": "Si O Si Si Si O O O O Si O O Si O O O O O Si O O Si O O Si Si O Si O Si O O O O Si O O Si O Si O O O Si Si O Si Si Si O Si O O O Si O O O O O O O O Si O O O O O Si O O Hf O Hf O O O O O O Hf O O O Hf Hf O Hf O O Hf Hf Hf O O Hf O Hf O O Hf Hf Hf O Hf O O O Hf O O Hf Hf Hf O O O O O O Hf O O Hf O O O O O O O O O O Hf O O Hf Hf O O O O O Y Ce O O Y O Ce O Y Ce O O O O O O O O Ce O Y", "tags": "0000100111000100000111001101100111011011100001101100001110011011110010002212121222122121222221112111211221222211221221211221112222211111121111111111111111111111111111", "positions_angstrom": [[8.664, 9.329, 6.02], [10.185, 8.838, 5.959], [7.684, 6.596, 5.873], [7.259, 2.282, 8.299], [9.014, 9.023, 10.75], [2.057, 10.131, 5.941], [5.978, 1.662, 7.505], [3.923, 6.193, 15.376], [4.532, 7.147, 11.435], [2.773, 2.338, 8.906], [9.453, 3.037, 5.026], [3.985, 9.291, 7.416], [4.941, 5.082, 6.046], [4.404, 5.086, 12.989], [10.035, 4.465, 7.275], [1.264, 8.725, 8.005], [8.048, 9.364, 7.54], [1.68, 3.224, 8.072], [7.469, 8.053, 8.34], [3.378, 7.014, 17.854], [3.422, 7.264, 8.743], [3.904, 7.521, 16.367], [6.226, 5.941, 5.53], [8.746, 0.332, 5.41], [5.251, 4.317, 8.957], [5.298, 5.798, 11.793], [8.416, 2.32, 7.184], [8.965, 0.83, 10.401], [4.132, 3.161, 9.057], [5.539, 1.998, 5.96], [4.389, 0.881, 5.689], [0.372, 5.389, 16.027], [1.092, 0.084, 11.783], [7.744, 1.468, 9.578], [3.386, 0.126, 6.731], [2.152, 2.004, 10.333], [8.921, 4.583, 10.41], [2.026, 5.938, 5.894], [3.188, 8.827, 12.686], [3.472, 8.322, 11.199], [6.746, 3.738, 8.742], [6.88, 1.986, 5.037], [7.811, 8.13, 5.272], [4.512, 8.522, 8.718], [0.859, 4.606, 8.189], [10.029, 1.951, 10.845], [1.033, 1.664, 11.456], [1.22, 8.806, 6.383], [3.293, 5.206, 14.145], [5.239, 4.998, 10.395], [9.922, 4.499, 5.646], [8.8, 5.603, 5.251], [1.813, 5.718, 7.495], [5.887, 7.891, 8.199], [0.387, 5.806, 14.425], [1.288, 2.572, 12.754], [2.698, 8.593, 16.099], [4.932, 5.23, 7.65], [3.539, 5.602, 5.428], [1.849, 5.762, 13.689], [8.304, 10.311, 11.534], [0.9, 5.006, 5.13], [4.307, 9.286, 10.129], [1.794, 7.348, 9.033], [7.987, 8.031, 9.882], [9.707, 4.878, 13.815], [4.967, 3.49, 5.736], [1.839, 7.519, 5.641], [10.462, 7.374, 14.414], [8.409, 1.913, 5.613], [7.998, 6.759, 7.488], [3.024, 1.074, 7.974], [6.162, 5.276, 22.448], [7.274, 3.526, 22.157], [4.484, 10.379, 19.829], [9.995, 0.024, 21.96], [3.206, 10.38, 18.145], [7.604, 1.777, 23.971], [5.923, 1.65, 20.302], [4.796, 1.774, 23.923], [9.994, 3.519, 21.956], [3.498, 0.024, 23.546], [8.314, 10.173, 18.708], [2.026, 0.023, 22.154], [7.275, 0.028, 22.158], [1.795, 8.862, 18.121], [0.91, 1.773, 22.437], [3.11, 3.754, 14.842], [0.912, 8.774, 22.439], [2.354, 8.775, 23.969], [2.353, 1.776, 23.963], [8.75, 3.524, 23.544], [0.912, 5.272, 22.438], [9.909, 3.616, 19.799], [9.003, 4.325, 18.063], [7.018, 4.907, 16.459], [6.163, 8.778, 22.446], [0.281, 8.824, 20.173], [9.894, 6.883, 19.892], [8.674, 1.967, 19.8], [4.746, 0.026, 21.963], [4.519, 7.015, 19.83], [2.12, 1.821, 18.405], [8.749, 0.026, 23.546], [7.606, 5.275, 23.974], [7.141, 1.514, 18.578], [10.048, 1.775, 23.916], [4.796, 5.275, 23.922], [2.024, 7.024, 22.156], [6.16, 1.777, 22.447], [5.22, 8.48, 16.413], [9.805, 8.04, 11.721], [3.498, 7.023, 23.548], [3.496, 3.524, 23.547], [9.901, 0.224, 19.893], [9.993, 7.023, 21.956], [4.796, 8.773, 23.919], [3.235, 8.64, 19.893], [2.353, 5.274, 23.968], [6.197, 3.437, 18.465], [8.615, 5.295, 20.244], [8.752, 7.024, 23.547], [7.606, 8.78, 23.973], [5.792, 10.498, 18.166], [4.62, 3.54, 19.848], [5.436, 1.846, 15.904], [4.745, 7.024, 21.963], [10.048, 5.272, 23.913], [4.745, 3.524, 21.964], [2.025, 3.526, 22.151], [10.048, 8.769, 23.915], [5.939, 5.238, 20.306], [0.67, 0.304, 18.322], [2.584, 1.687, 16.486], [2.758, 0.387, 14.264], [6.854, 8.698, 17.883], [0.681, 5.303, 20.255], [7.274, 7.027, 22.163], [1.701, 2.012, 14.629], [7.275, 5.316, 18.642], [0.11, 0.191, 14.416], [5.86, 8.779, 20.217], [6.809, 5.98, 12.279], [0.665, 1.807, 20.361], [0.025, 2.297, 15.731], [1.973, 5.227, 18.29], [9.564, 0.295, 16.272], [0.866, 3.379, 18.376], [0.294, 9.057, 16.736], [9.054, 3.831, 15.962], [8.091, 1.865, 16.817], [8.921, 5.844, 11.695], [1.977, 7.959, 10.577], [9.652, 7.345, 16.519], [5.138, 3.721, 16.295], [8.419, 7.235, 18.471], [3.44, 5.289, 19.955], [3.455, 1.771, 19.923], [0.671, 7.047, 18.288], [8.05, 8.91, 16.316], [3.588, 3.596, 18.023], [5.932, 6.884, 18.339], [9.714, 10.05, 9.659], [1.234, 9.232, 13.358], [0.825, 5.88, 9.44], [4.046, 0.087, 15.994]]}, "structure_after_r2SCAN": {"cell_angstrom": [10.5, 10.5, 29.0], "elements": "Si O Si Si Si O O O O Si O O Si O O O O O Si O O Si O O Si Si O Si O Si O O O O Si O O Si O Si O O O Si Si O Si Si Si O Si O O O Si O O O O O O O O Si O O O O O Si O O Hf O Hf O O O O O O Hf O O O Hf Hf O Hf O O Hf Hf Hf O O Hf O Hf O O Hf Hf Hf O Hf O O O Hf O O Hf Hf Hf O O O O O O Hf O O Hf O O O O O O O O O O Hf O O Hf Hf O O O O O Y Ce O O Y O Ce O Y Ce O O O O O O O O Ce O Y", "tags": "0000100111000100000111001101100111011011100001101100001110011011110010002212121222122121222221112111211221222211221221211221112222211111121111111111111111111111111111", "positions_angstrom": [[8.664, 9.329, 6.02], [10.185, 8.838, 5.959], [7.684, 6.596, 5.873], [7.259, 2.282, 8.299], [9.037, 8.998, 10.733], [2.057, 10.131, 5.941], [5.978, 1.662, 7.505], [3.805, 6.253, 15.317], [4.64, 7.226, 11.446], [2.779, 2.343, 8.89], [9.453, 3.037, 5.026], [3.985, 9.291, 7.416], [4.941, 5.082, 6.046], [4.41, 5.176, 12.968], [10.035, 4.465, 7.275], [1.264, 8.725, 8.005], [8.048, 9.364, 7.54], [1.68, 3.224, 8.072], [7.469, 8.053, 8.34], [3.232, 7.145, 17.75], [3.43, 7.261, 8.746], [3.764, 7.618, 16.259], [6.226, 5.941, 5.53], [8.746, 0.332, 5.41], [5.241, 4.317, 8.951], [5.346, 5.83, 11.758], [8.416, 2.32, 7.184], [8.953, 0.794, 10.358], [4.143, 3.147, 9.052], [5.539, 1.998, 5.96], [4.389, 0.881, 5.689], [0.352, 5.468, 15.935], [1.085, 0.111, 11.74], [7.712, 1.417, 9.561], [3.386, 0.126, 6.731], [2.162, 2.02, 10.321], [9.088, 4.491, 10.225], [2.026, 5.938, 5.894], [3.191, 8.843, 12.7], [3.512, 8.347, 11.213], [6.742, 3.73, 8.775], [6.88, 1.986, 5.037], [7.811, 8.13, 5.272], [4.512, 8.522, 8.718], [0.859, 4.606, 8.189], [10.007, 1.928, 10.776], [1.007, 1.686, 11.396], [1.22, 8.806, 6.383], [3.221, 5.299, 14.041], [5.176, 5.028, 10.375], [9.922, 4.499, 5.646], [8.8, 5.603, 5.251], [1.813, 5.718, 7.495], [5.887, 7.891, 8.199], [0.335, 5.889, 14.342], [1.191, 2.64, 12.675], [2.554, 8.668, 15.947], [4.932, 5.23, 7.65], [3.539, 5.602, 5.428], [1.792, 5.895, 13.577], [8.324, 10.281, 11.521], [0.9, 5.006, 5.13], [4.312, 9.31, 10.12], [1.806, 7.36, 9.04], [8.002, 8.007, 9.88], [9.681, 4.938, 13.724], [4.967, 3.49, 5.736], [1.839, 7.519, 5.641], [10.36, 7.439, 14.345], [8.409, 1.913, 5.613], [7.998, 6.759, 7.488], [3.024, 1.074, 7.974], [6.024, 5.384, 22.3], [7.135, 3.634, 22.009], [4.336, 10.474, 19.684], [9.856, 0.132, 21.812], [3.034, 10.454, 18.016], [7.466, 1.885, 23.823], [5.802, 1.753, 20.158], [4.657, 1.882, 23.775], [9.856, 3.627, 21.807], [3.359, 0.132, 23.398], [8.142, 10.281, 18.606], [1.887, 0.131, 22.006], [7.137, 0.137, 22.01], [1.61, 8.967, 17.977], [0.772, 1.882, 22.288], [3.004, 3.839, 14.705], [0.774, 8.882, 22.291], [2.215, 8.883, 23.821], [2.214, 1.884, 23.814], [8.611, 3.632, 23.396], [0.773, 5.38, 22.289], [9.794, 3.73, 19.653], [8.954, 4.55, 17.914], [6.904, 4.989, 16.324], [6.024, 8.886, 22.298], [0.151, 8.936, 20.006], [9.755, 6.975, 19.75], [8.558, 2.097, 19.62], [4.608, 0.135, 21.815], [4.367, 7.11, 19.691], [1.989, 1.913, 18.245], [8.611, 0.134, 23.398], [7.468, 5.383, 23.825], [7.004, 1.61, 18.438], [9.909, 1.883, 23.768], [4.658, 5.383, 23.774], [1.886, 7.132, 22.007], [6.021, 1.885, 22.298], [5.082, 8.567, 16.304], [9.857, 8.027, 11.682], [3.36, 7.131, 23.399], [3.357, 3.632, 23.398], [9.762, 0.341, 19.736], [9.854, 7.131, 21.808], [4.657, 8.882, 23.771], [3.114, 8.748, 19.799], [2.214, 5.382, 23.82], [6.078, 3.539, 18.32], [8.47, 5.383, 20.121], [8.613, 7.132, 23.399], [7.467, 8.888, 23.825], [5.626, 10.616, 18.001], [4.484, 3.66, 19.692], [5.35, 1.925, 15.719], [4.606, 7.132, 21.814], [9.909, 5.38, 23.764], [4.606, 3.632, 21.816], [1.886, 3.634, 22.003], [9.909, 8.877, 23.767], [5.803, 5.338, 20.166], [0.5, 0.436, 18.146], [2.559, 1.825, 16.366], [2.668, 0.466, 14.185], [6.705, 8.797, 17.778], [0.55, 5.41, 20.112], [7.136, 7.136, 22.015], [1.614, 2.075, 14.532], [7.145, 5.421, 18.508], [0.022, 0.268, 14.301], [5.744, 8.889, 20.054], [6.88, 5.901, 12.186], [0.535, 1.905, 20.221], [-0.067, 2.365, 15.664], [1.83, 5.328, 18.102], [9.408, 0.38, 16.073], [0.752, 3.474, 18.242], [0.134, 9.135, 16.605], [8.975, 3.918, 15.846], [7.979, 1.993, 16.699], [8.991, 5.778, 11.481], [2.018, 7.957, 10.597], [9.496, 7.417, 16.404], [5.032, 3.791, 16.142], [8.265, 7.359, 18.368], [3.294, 5.394, 19.817], [3.334, 1.882, 19.752], [0.522, 7.141, 18.149], [7.911, 9.008, 16.214], [3.49, 3.748, 17.865], [5.788, 6.958, 18.198], [9.713, 10.021, 9.628], [1.18, 9.223, 13.28], [0.828, 5.91, 9.439], [3.963, 0.162, 15.885]]}, "run_times": ["melt and quench of 2 cells with the learned potential PET-MAD, 64 runs (166 atoms): 2,122 to 6,489 s each on 4 vCPUs (AMD EPYC, Intel Xeon).", "r²SCAN relaxation, 128 runs (166 atoms): 437 to 18,633 s each on 16 vCPUs (AMD EPYC, Intel Xeon).", "HSE06 single point, 4 runs (166 atoms): 492 to 839 s each on 16 vCPUs (AMD EPYC)."]}